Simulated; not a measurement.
{"formula": "VI2Br", "space_group": "Amm2", "property": "relaxed structure and formation energy", "method": {"name": "r²SCAN+U+rVV10 (U = 1 eV on V)", "program": "our DFT code", "known_error": "On oxides and halides with a U in our tests, it missed measured formation enthalpies by 0.03 eV per atom and volumes by 2% on average. Its competing phases and elements may have used any of our builds. Put on one zero, their energies agreed within 0.13 meV per atom in nine of ten, but about one magnetic run in fifty ended in another state."}, "notes": ["The values with spin–orbit coupling rest on a further run, with no atom moved and the spins started along c. All the others leave it out. In our tests on six compounds, our DFT code and VASP differed by 0.01 eV per atom on average in the coupling's effect on the formation energy.", "The hull is built from a list of measured and predicted phases of these elements, in the same method. Most of those were relaxed by a learned potential and then loosely by DFT, which in a few left the potential's cell as it was.", "The energies of the metals with a U, and of O₂, F₂ and Cl₂, each have a shift that is fitted to measured formation enthalpies.", "A label such as I1 counts that element's sites, in the structure's order.", "The formation energy is relative to V's fitted energy, solid I₂ and solid Br₂.", "Our list of phases has no other structure of this formula, so none was compared.", "Its gap is called direct or indirect in the zone of the magnetic cell, which is twice as large as the crystal's primitive cell and folds its bands.", "In our tests on five chlorides and bromides, the gap in r²SCAN with a U was up to 1.5 eV too narrow.", "With spin–orbit coupling a gap in r²SCAN+U+rVV10 is usually too narrow, so it needn't be nearer the real one than the gap without.", "r²SCAN+U+rVV10 can choose the wrong magnetic order, or give one to a crystal that really has none."], "caution": "Some of these results are doubtful; see the notes after them.", "values": {"formation_energy_eV_per_atom": -0.7, "energy_above_hull_meV_per_atom": 46, "band_gap_eV": 0.83, "gap_is_direct": false, "least_direct_gap_eV": 0.89, "density_g_per_cm3": 4.71, "volume_Å3_per_atom": 33.88, "magnetic_order": "antiferromagnetic", "kind_of_order_is_decided_in_this_method": true, "net_moment_μB_per_formula_unit": 0.0, "formation_energy_with_spin_orbit_eV_per_atom": -0.689, "band_gap_with_spin_orbit_eV": 0.7, "dimensions_of_bonding": 1, "is_polar": true, "nearest_neighbours_Å": {"V–Br": 2.55, "V–I": 2.75}, "neighbours": {"V": "2 Br at 2.55 Å, 4 I (2 at 2.75 and 2 at 2.78 Å) and 2 V at 3.17 and 3.31 Å [VBr₂I₄ octahedron, angles 87 to 94°]", "I1": "2 V at 2.78 Å (73° apart)", "I2": "2 V at 2.78 Å (69° apart)", "I3": "2 V at 2.75 Å (74° apart)", "Br": "2 V at 2.55 Å (77° apart)"}, "lowest_mixture_of_other_formulas": [{"formula": "VI3", "space_group": "P-1", "share_of_atoms": 0.5, "formation_energy_eV_per_atom": -0.585, "structure_is_by_analogy": true}, {"formula": "VBr2", "space_group": "P-3m1", "share_of_atoms": 0.375, "formation_energy_eV_per_atom": -1.209, "structure_is_from": "the Materials Project"}, {"formula": "I2", "share_of_atoms": 0.125}], "energy_above_that_mixture_meV_per_atom": 46}, "structure": {"cell": {"a": 6.48, "b": 11.967, "c": 6.991}, "sites": [["V", "4c", 0.2558, 0, 0], ["I", "2a", 0, 0, 0.32], ["I", "2b", 0.5, 0, 0.6737], ["I", "4d", 0, 0.1615, 0.8523], ["Br", "4e", 0.5, 0.1462, 0.139]], "relaxed_in": "r²SCAN+U+rVV10 (U = 1 eV on V)", "before_relaxation": {"source": "a calculated one from the Open Quantum Materials Database", "space_group": "Amm2", "cell": {"a": 6.448, "b": 12.225, "c": 7.156}, "sites": [["V", "4c", 0.2636, 0, 0], ["I", "2a", 0, 0, 0.3058], ["I", "2b", 0.5, 0, 0.6841], ["I", "4d", 0, 0.1547, 0.8521], ["Br", "4e", 0.5, 0.1436, 0.1399]]}}, "notes_on_the_results": {"notes": ["DFT reaches this structure both by itself and after a learned potential has taken the relaxation's first steps. No distortion of lower symmetry was looked for, except any that an order of spins or orbitals brings, so the crystal may be unstable against one.", "Through its 4 I and 2 Br, V shares faces with 2 V.", "The strongest bonds, judged by their lengths, form chains, and the shortest contact between those is I–I at 4.06 Å.", "Occupations of the d shells' natural orbitals, out of 1 for each spin, with U = 1 eV on V: V, majority 0.99, 0.98, 0.36, 0.35, 0.15 and minority 0.25 × 2, 0.09, 0.07, 0.06.", "The electrons with a U may settle in several states, and this is the lowest that a search found in this cell."]}, "run_times": {"relaxation_and_ground_state": ["The learned potential PET-OMat, first guess at the structure, which DFT may not use (8 atoms): 11 s on 4 vCPUs (Intel Xeon).", "Our DFT code, r²SCAN+U+rVV10 single point, 12 runs (8 atoms): from 35 s (36 k-points, spin-polarised) to 2.4 min (72 k-points, spin-polarised, light settings) on 4 vCPUs (Intel Xeon), summing to 10 min.", "Our DFT code, r²SCAN+U+rVV10 single point, 18 runs (spin-polarised): from 5 s (16 atoms, 12 k-points, light settings) to 2.5 min (16 atoms, 54 k-points, light settings) on 16 vCPUs, summing to 16 min.", "Our DFT code, r²SCAN+U+rVV10 search for the lowest filling of the orbitals, 5 runs (spin-polarised, light settings): from 3.2 min (8 atoms, 12 k-points) to 9.4 min (16 atoms, 9 k-points) on 4 vCPUs (Intel Xeon), summing to 37 min.", "Our DFT code, r²SCAN+U+rVV10 relaxation, 9 runs (spin-polarised): from 18 s (8 atoms, 32 k-points, 2 steps) to 3.2 min (16 atoms, 36 k-points, 6 steps) on 16 vCPUs, summing to 8.2 min.", "Our DFT code, r²SCAN+U+rVV10 relaxation, 2 runs (16 atoms, spin-polarised): 8.8 min (72 k-points, 2 steps) and 15 min (36 k-points, 7 steps) on 32 vCPUs (Intel Xeon).", "Our DFT code, r²SCAN+U+rVV10 single point (16 atoms, 72 k-points, spin-polarised): 5.2 min on 16 vCPUs (AMD EPYC).", "Our DFT code, r²SCAN+U+rVV10 single point with band energies, 4 runs (16 atoms, spin-polarised): from 10 s (24 k-points, bands at 14 k-points) to 2.2 min (80 k-points, bands at 143 k-points) on 16 vCPUs, summing to 4.3 min.", "Our DFT code, r²SCAN+U+rVV10+SOC single point with band energies, 2 runs (16 atoms, 24 k-points): 37 s (with a search for the band edges over many further k-points) and 1.9 min (bands at 14 k-points) on 16 vCPUs.", "Together these used 26 vCPU-hours."]}}